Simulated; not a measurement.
{"formula": "TaNb4C5", "space_group": "Immm", "property": "orbital make-up of the electronic states", "method": {"name": "r²SCAN, with Löwdin's projections of the states", "program": "our DFT code", "known_error": "In our tests on 61 crystals, our DFT code and VASP agreed within 0.05 eV on a centre and 1 point on a share nine times in ten, but another choice of orbitals often changes a share by 10 to 60% of itself, and typically moves a centre by 0.1 eV, or by 0.3 for an early metal's d and 0.7 for a metal's p."}, "notes": ["Our DFT code projects the states on free atoms' orbitals, made orthogonal by Löwdin's method, and our own script averages over energy, so counts and shares are approximate.", "A shell's centre is the mean energy of the middle 80% of its filled states, over all its element's atoms, and its marks are the means around their 10% and 90% points. Its count includes its share of the bonds, so a formally empty shell has one too.", "Energies are from the Fermi level, and states are counted down to −17 eV. A shell may have gaps between its marks, so its centre is a mean and needn't be a level. Weight in a distant band can pull a mark far out, and the centre too.", "Densities of states are of both spins, and are converged to about 5%, except beside narrow peaks and in dips. Those at the Fermi level are averaged over about 0.1 eV, so beside a steep edge they take in its tail.", "The rest of the states lies in shells that aren't named, such as most elements' outer s, or in no orbital, as between the atoms. Most metals' empty p shells aren't projected on, so their neighbours' counts and shares take in part of that weight.", "These states are calculated without spin–orbit coupling, which would split Ta 5d."], "values": {"filled_shells": {"Ta 5d": {"electrons_per_atom": 3.6, "centre_eV": null, "lower_mark_eV": null, "upper_mark_eV": -1.3}, "Nb 4d": {"electrons_per_atom": 3.9, "centre_eV": null, "lower_mark_eV": null, "upper_mark_eV": -0.9}, "C 2p": {"electrons_per_atom": 3.3, "centre_eV": -4.63, "lower_mark_eV": -6.5, "upper_mark_eV": -1.9}}, "states_at_the_fermi_level_per_eV_per_atom": 0.35, "mean_states_per_eV_per_atom_in_ranges_from_the_fermi_level": {"−1.5 to 0 eV": 0.28, "−0.3 to 0 eV": 0.32, "0 to 0.3 eV": 0.36, "0 to 1.5 eV": 0.45}, "shares_at_the_fermi_level_percent": {"Nb 4d": 61, "C 2p": 23, "Ta 5d": 11, "the rest": 4}, "states_at_the_fermi_level_per_eV_per_atom_of_its_element": {"Ta 5d": 0.39, "Nb 4d": 0.53, "C 2p": 0.16}}, "structure": {"cell": {"a": 3.164, "b": 4.479, "c": 15.839}, "sites": [["Ta", "2a", 0, 0, 0], ["Nb", "4i", 0, 0, 0.1999], ["Nb", "4i", 0, 0, 0.3994], ["C", "2d", 0.5, 0, 0.5], ["C", "4j", 0.5, 0, 0.0987], ["C", "4j", 0.5, 0, 0.2998]], "relaxed_in": "r²SCAN", "starting_structure": "a calculated one from the Alexandria database"}, "ground_state": {"method": "r²SCAN", "program": "our DFT code", "energy_above_hull_meV_per_atom": 10, "magnetic_order": "none"}, "notes_on_the_results": {"notes": ["Part of Ta 5d lies far down, among the s bands, which pull its lower mark down to −11.0 eV, and can pull its centre too, which comes out at −5.08 eV, so neither is given as a value.", "Part of Nb 4d lies far down, among the s bands, which pull its lower mark down to −10.4 eV, and can pull its centre too, which comes out at −4.71 eV, so neither is given as a value.", "Within 1.5 eV of the Fermi level the density of states, per eV and atom and averaged over about 0.1 eV, is highest (0.56) at +1.20 eV. Within 1.5 eV of the Fermi level it is lowest (0.22) at the lower end of that range."]}, "run_times": {"this_property": ["Our DFT code, r²SCAN single point with density of states (10 atoms, 11×11×11 k-mesh, 21×21×21 k-mesh for the density of states): 44 s on 16 vCPUs (AMD EPYC)."]}}